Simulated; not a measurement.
{"formula": "La2Zn5Si", "space_group": "Cmcm", "property": "orbital make-up of the electronic states", "method": {"name": "r²SCAN, with Löwdin's projections of the states", "program": "our DFT code", "known_error": "In our tests on 61 crystals, our DFT code and VASP agreed within 0.05 eV on a centre and 1 point on a share nine times in ten, but another choice of orbitals often changes a share by 10 to 60% of itself, and typically moves a centre by 0.1 eV, or by 0.3 for an early metal's d and 0.7 for a metal's p."}, "notes": ["Our DFT code projects the states on free atoms' orbitals, made orthogonal by Löwdin's method, and our own script averages over energy, so counts and shares are approximate.", "A shell's centre is the mean energy of the middle 80% of its filled states, over all its element's atoms, and its marks are the means around their 10% and 90% points. Its count includes its share of the bonds, so a formally empty shell has one too.", "In our tests against measurement (in arXiv:1505.05245 and arXiv:2007.11150), r²SCAN put the d states of Zn and Cd 1.6 to 3.2 eV too high.", "Energies are from the Fermi level, and states are counted down to −12 eV, or −17 for La 5d, Zn 3d and Si 3p. A shell may have gaps between its marks, so its centre is a mean and needn't be a level. Weight in a distant band can pull a mark far out, and the centre too.", "Densities of states are of both spins, and are converged to about 5%, except beside narrow peaks and in dips. Those at the Fermi level are averaged over about 0.1 eV, so beside a steep edge they take in its tail.", "The d shell of La is wide enough to take in part of the neighbours' states, so its weight in the filled states and at the Fermi level can be too high.", "The f shell of La is empty in the free atom, so its count is mixed in from other states, and its weight in the filled states and at the Fermi level depends much on the projection."], "caution": "Some of these results are doubtful; see the notes after them.", "structure": {"cell": {"a": 4.499, "b": 16.234, "c": 8.849}, "sites": [["La", "4a", 0, 0, 0], ["La", "4c", 0, 0.2071, 0.25], ["Zn", "4c", 0, 0.4074, 0.25], ["Zn", "8f", 0, 0.1843, 0.6075], ["Zn", "8f", 0, 0.3497, 0.5201], ["Si", "4c", 0, 0.5597, 0.25]], "relaxed_in": "r²SCAN", "starting_structure": "a calculated one from the Alexandria database"}, "values": {"filled_shells": {"La 5d": {"electrons_per_atom": 2.8, "centre_eV": -2.15, "lower_mark_eV": -6.5, "upper_mark_eV": -0.3}, "La 4f": {"electrons_per_atom": 0.2, "centre_eV": -1.42, "lower_mark_eV": -5.1, "upper_mark_eV": -0.2}, "Zn 3d": {"electrons_per_atom": 9.9, "centre_eV": -7.37, "lower_mark_eV": -7.8, "upper_mark_eV": -6.9}, "Si 3p": {"electrons_per_atom": 3.5, "centre_eV": -2.19, "lower_mark_eV": -5.1, "upper_mark_eV": -0.8}}, "states_at_the_fermi_level_per_eV_per_atom": 0.48, "mean_states_per_eV_per_atom_in_ranges_from_the_fermi_level": {"−1.5 to 0 eV": 0.54, "−0.3 to 0 eV": 0.43, "0 to 0.3 eV": 0.42, "0 to 1.5 eV": 0.36}, "shares_at_the_fermi_level_percent": {"La 5d": 47, "Si 3p": 6, "La 4f": 6, "Zn 3d": 1, "the rest": 40}, "states_at_the_fermi_level_per_eV_per_atom_of_its_element": {"La 5d": 0.9, "La 4f": 0.11, "Zn 3d": 0.009, "Si 3p": 0.24}}, "ground_state": {"method": "r²SCAN", "program": "our DFT code", "energy_above_hull_meV_per_atom": 3, "magnetic_order": "none"}, "notes_on_the_results": {"notes": ["Within 1.5 eV of the Fermi level the density of states, per eV and atom and averaged over about 0.1 eV, is highest (0.71) at −1.45 eV. It stays above half of that from −2.03 to +0.28 eV, which reaches beyond those 1.5 eV. Within 1.5 eV of the Fermi level it is lowest (0.21) at +0.65 eV.", "The rest of the states lies in shells that aren't named, such as most elements' outer s, or in no orbital, as between the atoms. At the Fermi level it is so large that the named shells are a poor description. Most metals' empty p shells aren't projected on, so their neighbours' counts and shares take in part of that weight."]}, "run_times": {"this_property": ["Our DFT code, r²SCAN single point with density of states (16 atoms, 256 k-points, 1,800-point k-mesh for the density of states): 83 s on 16 vCPUs (AMD EPYC)."]}}